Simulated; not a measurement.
{"material": "amorphous Hf₇₀Ta₁₂Zr₁₀La₈ oxide", "nominal_atomic_percent": {"Hf": 23.18, "La": 2.65, "O": 66.89, "Ta": 3.97, "Zr": 3.31}, "how_its_cells_were_made": "The learned potential PET-MAD-S 1.6 cooled 6 melts of about 101 atoms (starting temperature 4100 to 4400 K) at 90 to 96 K/ps, with its pressure corrected to DFT's, to 45% of their starting temperature, and then to 300 K in a few ps. VASP, in r²SCAN+rVV10 without spin, then relaxed each glass's atoms and volume at 0 K. Springs kept the hot anions from pairing. So fast a quench leaves more disorder than a real glass has, and the composition may really crystallise or unmix.", "cell": "Number 3 of 6. One cell's values scatter about the glass's.", "atoms_in_the_cell": {"Hf": 24, "La": 2, "O": 67, "Ta": 4, "Zr": 3}, "structure": {"method": "A learned potential's quench, last relaxed in r²SCAN+rVV10 by our DFT code.", "cubic_cell_side_angstrom": 10.91, "positions_angstrom": {"Hf": [[6.48, 1.68, 8.59], [9.41, 5.19, 1.67], [3.95, 5.28, 4.7], [4.5, 8.49, 2.62], [3.48, 1.42, 10.0], [5.32, 10.59, 5.23], [3.26, 2.42, 6.49], [9.59, 1.13, 9.68], [2.23, 0.44, 3.74], [8.17, 10.41, 6.77], [0.31, 6.3, 10.03], [1.11, 3.72, 3.92], [0.93, 9.45, 9.0], [2.05, 6.46, 2.12], [7.57, 7.08, 4.52], [10.86, 8.85, 1.15], [3.77, 8.59, 10.26], [9.07, 2.52, 4.58], [8.32, 4.23, 9.47], [8.89, 6.99, 7.6], [3.87, 3.24, 1.86], [2.95, 8.02, 6.63], [6.67, 4.18, 2.88], [7.75, 9.92, 3.02]], "La": [[7.42, 8.91, 10.07], [3.52, 4.92, 8.81]], "O": [[3.69, 1.23, 1.22], [3.87, 1.06, 5.16], [10.31, 10.08, 10.34], [7.3, 3.39, 4.84], [3.55, 7.0, 3.68], [6.36, 0.63, 6.75], [1.01, 10.87, 2.0], [5.91, 2.46, 1.78], [8.68, 0.81, 3.46], [10.08, 2.8, 8.74], [5.34, 9.17, 9.36], [6.07, 4.47, 9.36], [6.33, 8.29, 3.38], [5.88, 0.07, 3.23], [4.61, 9.78, 1.02], [3.41, 7.6, 1.2], [4.8, 3.62, 3.69], [4.68, 3.88, 6.48], [0.83, 7.97, 2.76], [7.21, 6.34, 6.52], [3.82, 6.24, 6.54], [1.95, 2.78, 7.99], [0.67, 10.25, 4.49], [6.45, 7.49, 0.74], [2.56, 10.5, 9.81], [8.74, 3.47, 2.73], [9.5, 5.1, 7.93], [7.62, 4.72, 0.67], [7.8, 6.42, 9.44], [9.97, 9.49, 6.21], [7.99, 0.23, 8.72], [10.86, 2.08, 3.5], [7.47, 3.19, 7.64], [2.37, 2.34, 3.03], [8.95, 8.37, 3.56], [1.74, 5.69, 0.32], [5.18, 5.0, 1.47], [10.9, 0.32, 8.23], [7.3, 9.8, 5.1], [1.27, 8.25, 10.7], [9.47, 1.11, 6.09], [1.39, 7.4, 5.55], [1.66, 9.82, 7.02], [0.22, 5.17, 2.79], [2.61, 8.02, 8.6], [4.51, 9.09, 6.09], [7.18, 10.52, 1.04], [7.89, 8.72, 7.74], [10.0, 4.77, 10.65], [9.94, 7.12, 0.8], [5.45, 1.01, 10.28], [1.2, 5.34, 8.46], [8.0, 5.88, 3.01], [9.42, 6.96, 5.61], [10.2, 1.82, 0.58], [10.55, 7.77, 8.64], [4.38, 1.89, 8.2], [7.88, 2.31, 10.05], [1.47, 1.48, 5.59], [4.52, 6.58, 9.99], [2.34, 4.06, 5.49], [9.43, 10.09, 1.81], [5.98, 5.62, 4.48], [3.37, 3.3, 10.69], [3.53, 9.88, 3.65], [2.71, 4.75, 2.95], [10.5, 3.74, 5.45]], "Ta": [[6.09, 5.84, 10.87], [0.32, 0.11, 6.31], [10.27, 0.88, 2.14], [5.58, 0.59, 1.35]], "Zr": [[10.77, 8.23, 4.68], [0.24, 3.87, 7.47], [6.57, 4.47, 6.4]]}}, "density": {"method": "The volume that VASP's r²SCAN+rVV10 gave after the learned potential's quench.", "known_error": "It was 4% from the measured density (root mean square) in 45 oxide glasses and dense films.", "g_per_cm3": 8.48}, "thermal_conductivity": {"method": "Calculated by the harmonic theory of Allen and Feldman, in r²SCAN+rVV10 without spin, by our plane-wave PAW DFT code. That relaxed the cell's atoms again at its volume, to 0.003 eV/Å, and found its force constants by perturbation theory, at 500 eV and Γ. They were interpolated to 4×4×4 wavevectors, with the long-ranged forces of the Born charges. A mode's diffusivity sums its couplings to the others by the heat flux, and we gave that sum's delta function a Gaussian's standard deviation of 1.1 meV, which is four spacings of the lower half of the modes. The modes have Bose–Einstein statistics, and the structure is frozen at every temperature. Anharmonicity, the long free paths of sound waves, any electrons' heat and a film's interfaces are left out.", "known_error": "It usually reads low, and it failed its check on films. For about 55 bulk oxide glasses at room temperature, it gave a median 0.8 of the measured value, and 0.65 to 1.1 for eight in ten. About a quarter of those were measured as diffusivities, which we multiplied by our own heat capacities. For 19 oxide and nitride films the median was 0.8 too, but that range was 0.5 to 1.6, and it predicted the changes between one laboratory's films no better than assuming none. In–Zn and In–Ga–Zn oxides read 0.45 to 0.75, and no oxide of Hf or Zr could be checked. Other temperatures are nearly unchecked, and the cold values can be much lower still, as Si₃N₄'s was at 100 K.", "cautions": ["Some of these results are doubtful; see the notes after them."], "at_300_k_w_per_m_k": 0.803, "along_x_y_and_z_at_300_k_w_per_m_k": [0.823, 0.795, 0.789], "by_temperature_w_per_m_k": {"100 K": 0.407, "150 K": 0.551, "200 K": 0.661, "250 K": 0.743, "300 K": 0.803, "400 K": 0.879, "500 K": 0.922, "600 K": 0.947}, "notes_on_the_results": {"cautions": ["In this cell, some interpolated modes away from Γ are imaginary, and are left out."]}}, "dielectric_response": {"method": "Perturbation theory in r²SCAN+rVV10 by our DFT code, on a shifted 2×2×2 mesh, with the ions' part from the harmonic modes at Γ. One soft mode can dominate that part in a cell.", "known_error": "These weren't themselves checked against measurements. In 356 oxide cells both constants were a median 2% above those of a method in VASP, whose static constant erred by about 25% against measured oxides. That one was 1.6 to 1.8 times too high for five of nine films with much La or Zr, and only 0.4 to 0.6 of the four highest measured constants, those of Nb₂O₅, SrTa₂O₆, LaLuO₃ and a bismuth borate.", "electronic_dielectric_constant": 4.29, "static_dielectric_constant": 23.4, "mean_born_charges_e": {"Hf": 5.02, "La": 4.28, "O": -2.5, "Ta": 5.72, "Zr": 5.13}}, "run_times": ["r²SCAN+rVV10 relaxation, perturbation theory with a field and Allen–Feldman sums in our DFT code (100 atoms): 895 s on 16 vCPUs (AMD EPYC)."]}